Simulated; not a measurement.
{"formula": "Sc6Ge2TeS3", "space_group": "C2/m", "property": "orbital make-up of the electronic states", "method": {"name": "r²SCAN, with Löwdin's projections of the states", "program": "our DFT code", "known_error": "In our tests on 61 crystals, our DFT code and VASP agreed within 0.05 eV on a centre and 1 point on a share nine times in ten, but another choice of orbitals often changes a share by 10 to 60% of itself, and typically moves a centre by 0.1 eV, or by 0.3 for an early metal's d and 0.7 for a metal's p."}, "notes": ["Our DFT code projects the states on free atoms' orbitals, made orthogonal by Löwdin's method, and our own script averages over energy, so counts and shares are approximate.", "A shell's centre is the mean energy of the middle 80% of its filled states, over all its element's atoms, and its marks are the means around their 10% and 90% points. Its count includes its share of the bonds, so a formally empty shell has one too.", "Energies are from the Fermi level, and states are counted down to −17 eV. A shell may have gaps between its marks, so its centre is a mean and needn't be a level. Weight in a distant band can pull a mark far out, and the centre too.", "Densities of states are of both spins, and are converged to about 5%, except beside narrow peaks and in dips. Those at the Fermi level are averaged over about 0.1 eV, so beside a steep edge they take in its tail.", "The rest of the states lies in shells that aren't named, such as most elements' outer s, or in no orbital, as between the atoms. Most metals' empty p shells aren't projected on, so their neighbours' counts and shares take in part of that weight.", "The d shell of Sc is wide enough to take in part of the neighbours' states, so its weight in the filled states and at the Fermi level can be too high.", "These states are calculated without spin–orbit coupling, which would split Te 5p."], "structure": {"cell": {"a": 16.748, "b": 3.83, "c": 7.746, "beta": 103.15}, "sites": [["Sc", "4i", 0.1677, 0, 0.5836], ["Sc", "4i", 0.1758, 0, 0.0977], ["Sc", "4i", 0.4964, 0, 0.7195], ["Ge", "4i", 0.3328, 0, 0.6645], ["Te", "2a", 0, 0, 0], ["S", "2c", 0, 0, 0.5], ["S", "4i", 0.336, 0, 0.1646]], "relaxed_in": "r²SCAN", "starting_structure": "a calculated one from the Alexandria database"}, "values": {"filled_shells": {"Sc 3d": {"electrons_per_atom": 1.9, "centre_eV": -2.9, "lower_mark_eV": null, "upper_mark_eV": -0.5}, "Ge 4s": {"electrons_per_atom": 1.4, "centre_eV": -8.58, "lower_mark_eV": -9.2, "upper_mark_eV": -6.9}, "Ge 4p": {"electrons_per_atom": 3.4, "centre_eV": -2.06, "lower_mark_eV": -4.2, "upper_mark_eV": -1.0}, "Te 5s": {"electrons_per_atom": 1.7, "centre_eV": -12.62, "lower_mark_eV": -12.9, "upper_mark_eV": -11.4}, "Te 5p": {"electrons_per_atom": 4.6, "centre_eV": -4.17, "lower_mark_eV": -5.9, "upper_mark_eV": -2.5}, "S 3p": {"electrons_per_atom": 4.8, "centre_eV": -5.11, "lower_mark_eV": -6.2, "upper_mark_eV": -3.8}}, "states_at_the_fermi_level_per_eV_per_atom": 0.3, "mean_states_per_eV_per_atom_in_ranges_from_the_fermi_level": {"−1.5 to 0 eV": 0.32, "−0.3 to 0 eV": 0.28, "0 to 0.3 eV": 0.31, "0 to 1.5 eV": 0.68}, "shares_at_the_fermi_level_percent": {"Sc 3d": 82, "Ge 4p": 5, "S 3p": 3, "Te 5p": 2, "the rest": 7}, "states_at_the_fermi_level_per_eV_per_atom_of_its_element": {"Sc 3d": 0.49, "Ge 4s": 0.002, "Ge 4p": 0.096, "Te 5s": 0.003, "Te 5p": 0.075, "S 3p": 0.04}}, "ground_state": {"method": "r²SCAN", "program": "our DFT code", "energy_above_hull_meV_per_atom": 52, "magnetic_order": "none"}, "notes_on_the_results": {"notes": ["Part of Sc 3d lies far down, among the s bands, which pull its lower mark down to −7.9 eV, so that isn't given as a value.", "Within 1.5 eV of the Fermi level the density of states, per eV and atom and averaged over about 0.1 eV, is highest (1.32) at the upper end of that range. Within 1.5 eV of the Fermi level it is lowest (0.19) at −0.60 eV."]}, "run_times": {"this_property": ["Our DFT code, r²SCAN single point with density of states (12 atoms, 500 k-points, 2,916-point k-mesh for the density of states): 86 s on 16 vCPUs (AMD EPYC)."]}}